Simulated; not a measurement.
{"formula": "Sc8Ag2Al", "space_group": "C2/m", "property": "orbital make-up of the electronic states", "method": {"name": "r²SCAN, with Löwdin's projections of the states", "program": "our DFT code", "known_error": "In our tests on 61 crystals, our DFT code and VASP agreed within 0.05 eV on a centre and 1 point on a share nine times in ten, but another choice of orbitals often changes a share by 10 to 60% of itself, and typically moves a centre by 0.1 eV, or by 0.3 for an early metal's d and 0.7 for a metal's p."}, "notes": ["Our DFT code projects the states on free atoms' orbitals, made orthogonal by Löwdin's method, and our own script averages over energy, so counts and shares are approximate.", "A shell's centre is the mean energy of the middle 80% of its filled states, over all its element's atoms, and its marks are the means around their 10% and 90% points. Its count includes its share of the bonds, so a formally empty shell has one too.", "Energies are from the Fermi level, and states are counted down to −12 eV, or −17 for Sc 3d and Al 3p. A shell may have gaps between its marks, so its centre is a mean and needn't be a level. Weight in a distant band can pull a mark far out, and the centre too.", "Densities of states are of both spins, and are converged to about 5%, except beside narrow peaks and in dips. Those at the Fermi level are averaged over about 0.1 eV, so beside a steep edge they take in its tail.", "The rest of the states lies in shells that aren't named, such as most elements' outer s, or in no orbital, as between the atoms. Most metals' empty p shells aren't projected on, so their neighbours' counts and shares take in part of that weight.", "The d shell of Sc is wide enough to take in part of the neighbours' states, so its weight in the filled states and at the Fermi level can be too high."], "caution": "The crystal's structure or ground state is in some doubt; see the notes after the results.", "values": {"filled_shells": {"Sc 3d": {"electrons_per_atom": 1.9, "centre_eV": -1.0, "lower_mark_eV": -3.4, "upper_mark_eV": -0.1}, "Ag 4d": {"electrons_per_atom": 9.7, "centre_eV": -5.27, "lower_mark_eV": -5.5, "upper_mark_eV": -4.9}, "Al 3p": {"electrons_per_atom": 2.9, "centre_eV": -1.81, "lower_mark_eV": -3.6, "upper_mark_eV": -0.4}}, "states_at_the_fermi_level_per_eV_per_atom": 1.21, "mean_states_per_eV_per_atom_in_ranges_from_the_fermi_level": {"−1.5 to 0 eV": 0.93, "−0.3 to 0 eV": 1.15, "0 to 0.3 eV": 1.09, "0 to 1.5 eV": 1.17}, "shares_at_the_fermi_level_percent": {"Sc 3d": 80, "Al 3p": 3, "Ag 4d": 2, "the rest": 15}, "states_at_the_fermi_level_per_eV_per_atom_of_its_element": {"Sc 3d": 1.33, "Ag 4d": 0.11, "Al 3p": 0.45}}, "structure": {"cell": {"a": 14.992, "b": 4.791, "c": 7.686, "beta": 118.34}, "sites": [["Sc", "4i", 0.0975, 0, 0.4533], ["Sc", "4i", 0.1823, 0, 0.9541], ["Sc", "4i", 0.3596, 0, 0.8074], ["Sc", "4i", 0.4378, 0, 0.2758], ["Ag", "4i", 0.281, 0, 0.3807], ["Al", "2a", 0, 0, 0]], "relaxed_in": "r²SCAN", "starting_structure": "a calculated one from the Alexandria database"}, "ground_state": {"method": "r²SCAN", "program": "our DFT code", "energy_above_hull_meV_per_atom": 75, "magnetic_order": "antiferromagnetic", "kind_of_order_is_decided_in_this_method": false}, "notes_on_the_results": {"notes": ["Within 1.5 eV of the Fermi level the density of states, per eV and atom and averaged over about 0.1 eV, is highest (1.42) at the upper end of that range. Within 1.5 eV of the Fermi level it is lowest (0.58) at −1.45 eV.", "The remaining notes are on the crystal's structure and ground state.", "The magnetic order is undecided, since the lowest states are too close to rank with confidence. DFT often gives a metal weak moments that the real one lacks, so this one's may not be real."]}, "run_times": {"this_property": ["Our DFT code, r²SCAN single point with density of states (22 atoms, 8×8×8 k-mesh, 15×15×15 k-mesh for the density of states, spin-polarised): 14 min on 16 vCPUs (AMD EPYC)."]}}